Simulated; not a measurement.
{"formula": "V2W3Cr", "space_group": "Cmmm", "property": "plasma frequency and Fermi velocity", "method": {"name": "r²SCAN", "program": "The DFT code and BoltzTraP2 26.3.1", "known_error": "In our tests on 28 metals, its plasma frequencies missed the measured ones by 13% in the median and were mostly too high, most of all in the magnets Fe and FeSn, at 1.7 and 2.6 times the measured."}, "notes": ["BoltzTraP2 interpolated the bands from 3860 irreducible k-points. The sums over the Fermi surface are at 300 K, without spin–orbit coupling. The plasma frequency is Drude's, unscreened. All electrons are taken to have one mean free path λ, which isn't calculated. Correlations that make electrons heavier are left out.", "The remaining notes are on the crystal's structure and ground state.", "r²SCAN puts the magnetic metals Cr, Fe and Co too low in energy beside many of their compounds, so one that has been made can seem unstable, most of all where that element is among its competing phases."], "structure": {"cell": {"a": 4.306, "b": 12.922, "c": 6.102}, "sites": [["V", "2a", 0, 0, 0], ["V", "2d", 0, 0, 0.5], ["V", "4i", 0, 0.3329, 0], ["W", "4l", 0, 0.5, 0.2523], ["W", "8n", 0, 0.1677, 0.2534], ["Cr", "4j", 0, 0.3333, 0.5]], "relaxed_in": "r²SCAN", "starting_structure": "a calculated one from the Alexandria database"}, "values": {"plasma_frequency_eV": 6.38, "rms_fermi_velocity_1e5_m_per_s": 6.91, "resistivity_times_mean_free_path_1e-16_ohm_m2": 8.98, "lowest_plasma_frequency_eV": 5.97, "highest_plasma_frequency_eV": 6.73, "resistivity_times_mean_free_path_along_best_axis_1e-16_ohm_m2": 8.13, "resistivity_times_mean_free_path_along_worst_axis_1e-16_ohm_m2": 10.1}, "ground_state": {"method": "r²SCAN", "program": "dft", "energy_above_hull_meV_per_atom": 56, "magnetic_order": "none"}, "notes_on_the_results": {"notes": ["The plasma frequency is 6.73 eV along c, 6.42 along a and 5.97 along b, with a root mean square of 6.38. On their own k-mesh, these sums have 0.46 states per eV and atom at the Fermi level.", "The resistivity times λ is 8.13 × 10⁻¹⁶ Ω m² along c, 8.96 along a and 10.1 along b, with a harmonic mean of 8.98."]}, "run_times": {"this_property": ["r²SCAN single point with band energies, 13 runs (12 atoms, 270 k-points): from 15 s (bands at 88 k-points) to 71 s (bands at 965 k-points) on 16 vCPUs (Intel Xeon), summing to 7.2 min.", "BoltzTraP2, band interpolation and Boltzmann transport, 4 runs (12 atoms, 12 bands): from 11 s (88 irreducible k-points) to 19 s (1,368 irreducible k-points) on 4 vCPUs (AMD EPYC), summing to 52 s.", "BoltzTraP2, band interpolation and Boltzmann transport (12 atoms, 12 bands, 3,860 irreducible k-points): 64 s on 32 vCPUs (AMD EPYC).", "Together these used 2.5 vCPU-hours."]}}